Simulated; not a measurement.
{"formula": "Nb4NiGa", "space_group": "P4/mcc", "property": "relaxed structure and formation energy", "method": {"name": "r²SCAN", "program": "dft", "known_error": "On alloys and other crystals with few anions or none in our tests, it missed measured formation enthalpies by 0.05 eV per atom and volumes by 1.5% on average. Its competing phases and elements may have used any of our builds. Put on one zero, their energies agreed within 0.13 meV per atom in nine of ten, but about one magnetic run in fifty ended in another state."}, "notes": ["A learned potential took the relaxation's first steps, and DFT finished it. No distortion of lower symmetry was looked for, except any that an order of spins or orbitals brings, so the crystal may be unstable against one.", "The hull is built from a list of measured and predicted phases of these elements, in the same method. Most of those were relaxed by a learned potential and then loosely by DFT, which in a few left the potential's cell as it was.", "In our tests the cohesive energies of 22 transition metals missed by 0.4 eV per atom on average, and a compound carries its elements' errors in proportion.", "The states at the Fermi level are averaged over about 0.1 eV.", "The formation energy is relative to bcc Nb, ferromagnetic fcc Ni and α-Ga.", "Our list of phases has no other structure of this formula, so none was compared."], "values": {"formation_energy_eV_per_atom": -0.243, "energy_above_hull_meV_per_atom": 28, "cohesive_energy_eV_per_atom": 5.78, "band_gap_eV": 0.0, "states_at_fermi_level_per_eV_per_atom": 0.76, "unenhanced_sommerfeld_coefficient_mJ_per_K2_per_mol_of_atoms": 1.79, "density_g_per_cm3": 8.46, "volume_Å3_per_atom": 16.35, "magnetic_order": "none", "dimensions_of_bonding": 3, "is_polar": false, "nearest_neighbours_Å": {"Ga–Ga": 2.5, "Ni–Ni": 2.5, "Nb–Ni": 2.61}, "neighbours": {"Nb": "2 Ni at 2.61 Å, 2 Ga at 2.75 Å and 11 Nb at 2.76 to 3.47 Å", "Ni": "2 Ni at 2.50 Å and 8 Nb at 2.61 Å", "Ga": "2 Ga at 2.50 Å (180° apart) and 8 Nb at 2.75 Å"}, "lowest_mixture_of_other_formulas": [{"formula": "Nb2Ni", "space_group": "I4/mcm", "share_of_atoms": 0.5, "formation_energy_eV_per_atom": -0.169, "structure_is_by_analogy": true}, {"formula": "Nb3Ga2", "space_group": "P4/mbm", "share_of_atoms": 0.417, "formation_energy_eV_per_atom": -0.449, "structure_is_from": "the Materials Project"}, {"formula": "Nb", "share_of_atoms": 0.083}], "energy_above_that_mixture_meV_per_atom": 28}, "structure": {"cell": {"a": 6.268, "c": 4.995}, "sites": [["Nb", "8m", 0.1454, 0.3349, 0], ["Ni", "2a", 0, 0, 0.25], ["Ga", "2c", 0.5, 0.5, 0.25]], "relaxed_in": "r²SCAN", "before_relaxation": {"source": "a calculated one from the Alexandria database", "space_group": "P4/mcc", "cell": {"a": 6.31, "c": 5.025}, "sites": [["Nb", "8m", 0.1451, 0.3351, 0], ["Ni", "2a", 0, 0, 0.25], ["Ga", "2c", 0.5, 0.5, 0.25]]}}, "notes_on_the_results": {"notes": ["The relaxed crystal is itself among the listed phases, one from Alexandria.", "No lower state came from starting with parallel or opposed spins."]}, "run_times": {"relaxation_and_ground_state": ["The learned potential PET-OMat, first guess at the structure, which DFT may not use (12 atoms): 7 s on 4 vCPUs (Intel Xeon).", "r²SCAN single point, 11 runs: from 9 s (12 atoms, 160 k-points, spin-polarised, light settings) to 39 s (24 atoms, 80 k-points, spin-polarised, light settings) on 4 vCPUs, summing to 3.6 min.", "r²SCAN single point, 2 runs (24 atoms, spin-polarised, light settings): 10 s (80 k-points) and 22 s (100 k-points) on 16 vCPUs (AMD EPYC).", "r²SCAN relaxation (12 atoms, 180 k-points, 5 steps): 36 s on 4 vCPUs (Intel Xeon Platinum 8259CL).", "r²SCAN single point with band energies (12 atoms, 250 k-points, bands at 115 k-points): 28 s on 4 vCPUs (Intel Xeon Platinum 8375C).", "Together these used 28 vCPU-minutes."]}}